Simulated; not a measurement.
{"formula": "KCrP2SeS6", "space_group": "C2", "property": "magnetic ground state among collinear orders", "method": {"name": "r²SCAN+rVV10", "program": "dft", "known_error": "On insulators without a U in our tests, it told rightly whether a magnet has a net moment or is an antiferromagnet in 124 of 135, missed measured ordered moments by 0.4 μB on average, and gave an order to 9 of 22 that really have none. Its competing phases and elements may have used any of our builds. Put on one zero, their energies agreed within 0.13 meV per atom in nine of ten, but about one magnetic run in fifty ended in another state."}, "notes": ["The moments are spins alone, and a site's is that within a sphere whose radius is about 0.4 of its atom's shortest bond.", "Without a U, the gap in r²SCAN+rVV10 of a compound with moments on an open d shell can be several times too narrow."], "caution": "Some of these results are doubtful; see the notes after them.", "structure": {"cell": {"a": 8.728, "b": 9.534, "c": 6.346, "beta": 97.53}, "sites": [["K", "2a", 0, 0, 0], ["Cr", "2b", 0, 0.3743, 0.5], ["P", "4c", 0.207, 0.7222, 0.5817], ["Se", "2b", 0, 0.8689, 0.5], ["S", "4c", 0.1472, 0.5468, 0.728], ["S", "4c", 0.1544, 0.3455, 0.2141], ["S", "4c", 0.1792, 0.2024, 0.6744]], "relaxed_in": "r²SCAN+rVV10", "starting_structure": "a calculated one from the Open Quantum Materials Database"}, "values": {"magnetic_order": "antiferromagnetic", "kind_of_order_is_decided_in_this_method": true, "net_moment_μB_per_formula_unit": 0.0, "site_moments_μB": {"Cr": [2.71, -2.71]}, "list_of_orders": [{"order": "the ground state's order (spins opposed in none of the Cr–Cr pairs at 6.35 Å and all at 6.46 Å)", "energy_meV_per_magnetic_atom": -7.1}, {"order": "spins opposed in all of the Cr–Cr pairs at 6.35 Å and all at 6.46 Å", "energy_meV_per_magnetic_atom": -6.6}, {"order": "spins opposed in none of the Cr–Cr pairs at 6.35 Å and half at 6.46 Å", "energy_meV_per_magnetic_atom": -5.1}, {"order": "spins opposed in all of the Cr–Cr pairs at 6.35 Å and half at 6.46 Å", "energy_meV_per_magnetic_atom": -4.6}, {"order": "parallel spins", "energy_meV_per_magnetic_atom": 0}]}, "ground_state": {"method": "r²SCAN+rVV10", "program": "dft", "energy_above_hull_meV_per_atom": 1}, "notes_on_the_results": {"notes": ["By their coarse meshes of k-points, the list's energies can be several meV off.", "Spins are parallel out to 6.35 Å, and opposed in all of the Cr–Cr pairs at 6.46 Å and in all at 8.65 Å. The spins form alternating (010) layers, 4.8 Å apart. With its spins parallel, the net moment is 3.00 μB per formula unit, which counts the spin outside the spheres too.", "This is the lowest state found from seven collinear starts. The list's distances and energies, per Cr, are from rougher runs with fewer k-points, on the structure relaxed from parallel spins. With the full k-points, and relaxed only where that promised a gain, this state lies 7.2 meV per Cr below parallel spins. Relaxing this order promised next to no gain, so its structure is the one to which the parallel start relaxed. The list leaves out further states, from +0.4 up."]}}